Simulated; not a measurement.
{"film": "amorphous HfSiO₄", "guest": "Sn", "method": "Plane-wave PAW DFT in our DFT code, at Γ, in fixed periodic cells with one added atom of the guest. Many starts were proposed by a learned potential, and r²SCAN found every structure here, with a cutoff of 330 eV, coarse grids and a held total spin. Energies are single points at those structures, with a free spin and the program's search for lower electronic states, in r²SCAN, r²SCAN+rVV10 and PBEsol at 570 eV, and in HSE06 and DD-PBE0 at 510 eV. (The cutoffs are smooth, and the program's warnings quote their upper ends, 10% higher.) Another method may prefer another site, spin or path than r²SCAN's. DD-PBE0 is PBE0 with 1/ε∞ of exact exchange, here 0.33. A full shell with a wide gap was tested for a magnetic state only in r²SCAN. There is no spin–orbit coupling, and no thermal or zero-point term. A cell's highest filled and lowest empty Kohn–Sham levels are given where they lie at the guest, shifted for its images, which can put them outside the gap.", "cells": "The film is modelled by 6 periodic cells, with no surface, which were chosen from 8 for a low energy, a wide gap and few dangling bonds. First the learned potential PET-MAD-S 1.6 quenched them from the melt at a median rate of about 70 K/ps, with springs to keep hot anions from pairing. r²SCAN, in an earlier build of our DFT code, then aged each by keeping whichever of over 100 local disturbances lowered it, and r²SCAN+rVV10 relaxed it to zero stress. This record uses 3 of them.", "check_against_measurements": "We found no measured energy of solution or charge level to check these against. Ten ions' bonds in silica, two silicate glasses and As₂Se₃ were a mean of 3.7% from those in X-ray absorption, and mostly too long, which missed our mark of 3%. The measured ions have compensating charges nearby, which these lack, and six are in a glass of another composition.", "known_errors": "Cells scatter by a median 0.14 eV, and in 10 trials another seed's first search moved the stablest energy by a mean of 0.15 eV (each about 6% of a typical one), and at worst by 0.65 eV. In cells four times as large, 9 energies at charge +1 moved by a mean of 0.02 eV (about 1%), 16 at +2 by 0.10 eV (2%), and 10 at higher charges by 0.25 eV (5%), and at worst by 0.53 eV. About a tenth of charged sites have a potential that is centred away from the guest, and can be further off. VASP's r²SCAN, at the same structures, differed from 21 energies of solution by a mean of 0.04 eV (1.5%). A search twice as hard found a site over 0.1 eV lower for 16 of 81 charges, and ended that much higher for 3. Real films have rarer and deeper sites, and other defects, than a few small cells do, and their density may differ.", "film_alone": {"atoms_in_a_cell": {"Hf": 18, "O": 72, "Si": 18}, "density_g_per_cm3": 5.52, "r²SCAN_permittivity_at_Γ_as_a_median_of_three_cells": {"static": 8.7, "optical": 3.03}, "gap_at_Γ_eV": {"r²SCAN": 4.81, "r²SCAN+rVV10": 4.77, "PBEsol": 4.25, "HSE06": 5.96, "DD-PBE0": 7.52}}, "definitions": "An energy of solution is that of moving one atom from its own crystal (white (β) Sn, relaxed in each semilocal method on a dense mesh), or from the vacuum, to the lowest site found in a cell. Any electrons go to or from the middle of that method's gap. A real contact sets another Fermi level, and each eV higher adds the charge × 1 eV, so a negative energy needn't mean that the metal dissolves. A charge is the whole cell's, and needn't be the guest's oxidation state. Its images are corrected by Kumagai and Oba's scheme. Charges from 0 to +4 were tried. A learned potential relaxed over 100 starts in a cell, in its voids and its bonds, and at each charge r²SCAN relaxed the lowest few and some others. In cell 1 r²SCAN also started from low sites found there for Hf, Ga and Rh. In cell 2 r²SCAN also started from low sites found there for Nb, Au and Zr. In cell 3 r²SCAN also started from low sites found there for Mo and Sc. The guest replaces no atom, so a slow reaction with the film could end lower. A charge has values only if r²SCAN leaves no loose electron, hole or spin in the film in at least half of the cells, though the film's own bonds may take up or give a pair of electrons. A level under 0 or over the gap lies in a band. Two of the film's atoms count as bonded up to 0.33 Å over their covalent radii's sum, unless both are Si, Ge, B or P and they share two or more N, O or C neighbours. A bond is listed as broken or made only if their distance also changes by over 0.5 Å, and a metal's contacts with metals, Si or Ge aren't listed.", "stablest_charge_at_mid-gap": {"r²SCAN": "+2", "r²SCAN+rVV10": "+2", "PBEsol": "+2", "HSE06": "+2", "DD-PBE0": "+2"}, "its_mean_energy_of_solution_eV": {"from_its_crystal": {"r²SCAN": -0.03, "r²SCAN+rVV10": -0.24, "PBEsol": -0.01}, "from_the_free_atom": {"r²SCAN": -3.15, "r²SCAN+rVV10": -3.62, "PBEsol": -3.57, "HSE06": -3.33, "DD-PBE0": -3.57}}, "references'_moments_μB": {"the_free_atom": 2.0}, "mean_charge_levels_over_the_valence_edge_eV": {"r²SCAN": {"+4/+2": 0.7, "+2/0": 3.35}, "r²SCAN+rVV10": {"+4/+2": 0.7, "+2/0": 3.33}, "PBEsol": {"+4/+2": 0.41, "+2/0": 3.05}, "HSE06": {"+4/+2": 1.47, "+2/0": 4.19}, "DD-PBE0": {"+4/+2": 2.37, "+2/0": 5.1}}, "methods_agree_on": {"the_stablest_charge": true, "the_sign_from_its_crystal": true, "the_sign_from_the_free_atom": true}, "by_charge": {"0": {"mean_from_its_crystal_eV": {"r²SCAN": 1.87, "r²SCAN+rVV10": 1.65, "PBEsol": 1.84}, "mean_from_the_free_atom_eV": {"r²SCAN": -1.26, "r²SCAN+rVV10": -1.74, "PBEsol": -1.73, "HSE06": -0.91, "DD-PBE0": -0.89}, "r²SCAN_lowest_sites": {"cell 2": {"from_its_crystal_eV": 1.83, "film's_bonds_changed": {"broken": {"Hf–O": 4}, "made": {"Hf–O": 2}}, "neighbours_Å": "O 2.35, O 2.46, O 2.54", "guest's_Bader_charge_e": 0.64, "cell's_moment_μB": 0, "atoms_within_3.6_Å_of_the_guest_xyz": "O -0.06 -1.83 1.47; O 1.50 -1.77 -0.82; O -1.73 1.31 -1.33; O -1.29 1.29 2.12; Hf 0.00 -3.08 -0.07; Hf -2.36 -0.72 -1.86; O 1.24 2.91 -0.67; O 2.77 1.51 0.82; O 1.86 -0.11 2.76; Si 2.32 1.34 2.36; Si 1.49 -2.24 -2.35"}, "cell 3": {"film's_bonds_changed": {"broken": {"Hf–O": 1}}, "neighbours_Å": "O 2.20, O 2.53, Hf 2.97, Hf 3.17", "guest's_Bader_charge_e": 0.5, "cell's_moment_μB": 0, "highest_filled_level": {"over_the_film's_valence_edge_eV": 2.56, "share_on_the_guest": 0.41}, "lowest_empty_level": {"over_the_film's_valence_edge_eV": 4.51, "share_on_the_guest": 0.35}}}}, "+1": {"mean_from_its_crystal_eV": {"r²SCAN": 1.09, "r²SCAN+rVV10": 0.88, "PBEsol": 1.24}, "mean_from_the_free_atom_eV": {"r²SCAN": -2.04, "r²SCAN+rVV10": -2.51, "PBEsol": -2.33, "HSE06": -1.92, "DD-PBE0": -2.04}, "r²SCAN_lowest_sites": {"cell 1": {"charge_correction_in_that_eV": 0.21, "film's_bonds_changed": "none", "neighbours_Å": "O 2.44, O 2.46, O 2.51", "guest's_Bader_charge_e": 0.9, "cell's_moment_μB": 1.0, "guest's_Hirshfeld_moment_μB": 0.7, "highest_filled_level": {"over_the_film's_valence_edge_eV": 3.39, "share_on_the_guest": 0.65}, "atoms_within_3.6_Å_of_the_guest_xyz": "O -1.55 0.40 -1.85; O -1.14 2.02 0.79; O 0.11 -1.56 -1.97; O 0.46 1.07 2.72; Si -1.10 -0.87 -2.78; O 3.10 0.68 0.00; Si -0.92 1.87 2.40; O 2.08 -2.62 -0.87"}, "cell 2": {"from_its_crystal_eV": 1.24, "charge_correction_in_that_eV": 0.21, "film's_bonds_changed": {"broken": {"Hf–O": 1}}, "neighbours_Å": "O 2.21, O 2.29, Hf 3.25", "guest's_Bader_charge_e": 0.92, "cell's_moment_μB": 1.0, "guest's_Hirshfeld_moment_μB": 0.52, "highest_filled_level": {"over_the_film's_valence_edge_eV": 2.82, "share_on_the_guest": 0.49}, "lowest_empty_level": {"over_the_film's_valence_edge_eV": 4.23, "share_on_the_guest": 0.39}}, "cell 3": {"charge_correction_in_that_eV": 0.18, "film's_bonds_changed": {"broken": {"Hf–O": 1}}, "neighbours_Å": "O 2.19, O 2.29, Hf 3.15", "guest's_Bader_charge_e": 0.99, "cell's_moment_μB": 1.0, "guest's_Hirshfeld_moment_μB": 0.47, "highest_filled_level": {"over_the_film's_valence_edge_eV": 2.42, "share_on_the_guest": 0.44}, "lowest_empty_level": {"over_the_film's_valence_edge_eV": 3.86, "share_on_the_guest": 0.41}}}}, "+2": {"mean_from_its_crystal_eV": {"r²SCAN": -0.03, "r²SCAN+rVV10": -0.24, "PBEsol": -0.01}, "mean_from_the_free_atom_eV": {"r²SCAN": -3.15, "r²SCAN+rVV10": -3.62, "PBEsol": -3.57, "HSE06": -3.33, "DD-PBE0": -3.57}, "r²SCAN_lowest_sites": {"cell 1": {"charge_correction_in_that_eV": 0.77, "film's_bonds_changed": {"broken": {"Hf–O": 2}, "made": {"Hf–O": 2}}, "neighbours_Å": "O 2.17, O 2.34, O 2.36, O 2.60", "guest's_Bader_charge_e": 1.56, "cell's_moment_μB": 0, "highest_filled_level": {"over_the_film's_valence_edge_eV": -0.19, "share_on_the_guest": 0.37}}, "cell 2": {"from_its_crystal_eV": -0.28, "charge_correction_in_that_eV": 0.54, "film's_bonds_changed": {"broken": {"Hf–O": 5}, "made": {"Hf–O": 3}}, "guest's_Bader_charge_e": 1.53, "cell's_moment_μB": 0, "highest_filled_level": {"over_the_film's_valence_edge_eV": 0.02, "share_on_the_guest": 0.42}, "atoms_within_3.6_Å_of_the_guest_xyz": "O -1.49 -1.29 -0.87; O -0.24 -1.83 1.41; O 1.15 -1.82 -0.96; O -1.90 1.38 -1.03; O -1.58 1.29 1.94; O 2.42 1.57 0.76; O 1.64 -0.15 2.60; Hf -0.40 -3.05 -0.17; O 1.06 2.73 -1.05; Si 2.04 1.34 2.30; Hf -3.01 -0.26 -1.54; Si 1.07 -2.27 -2.50"}, "cell 3": {"charge_correction_in_that_eV": 0.71, "film's_bonds_changed": "none", "neighbours_Å": "O 2.26, O 2.27, O 2.29, O 2.47", "guest's_Bader_charge_e": 1.51, "cell's_moment_μB": 0, "highest_filled_level": {"over_the_film's_valence_edge_eV": 0.08, "share_on_the_guest": 0.4}}}}, "+3": {"mean_from_its_crystal_eV": {"r²SCAN": 1.99, "r²SCAN+rVV10": 1.76, "PBEsol": 2.06}, "mean_from_the_free_atom_eV": {"r²SCAN": -1.13, "r²SCAN+rVV10": -1.62, "PBEsol": -1.51, "HSE06": -1.42, "DD-PBE0": -1.75}, "r²SCAN_lowest_sites": {"cell 1": {"charge_correction_in_that_eV": 1.51, "film's_bonds_changed": {"broken": {"Hf–O": 2}, "made": {"Hf–O": 2}}, "neighbours_Å": "O 2.02, O 2.10, O 2.27, O 2.33", "guest's_Bader_charge_e": 2.01, "cell's_moment_μB": 1.0, "guest's_Hirshfeld_moment_μB": 0.49, "highest_filled_level": {"over_the_film's_valence_edge_eV": -0.64, "share_on_the_guest": 0.39}, "lowest_empty_level": {"over_the_film's_valence_edge_eV": 0.55, "share_on_the_guest": 0.45}}, "cell 2": {"from_its_crystal_eV": 1.81, "charge_correction_in_that_eV": 1.31, "film's_bonds_changed": {"broken": {"Hf–O": 6}, "made": {"Hf–O": 3}}, "guest's_Bader_charge_e": 2.01, "cell's_moment_μB": 1.0, "guest's_Hirshfeld_moment_μB": 0.49, "highest_filled_level": {"over_the_film's_valence_edge_eV": -0.56, "share_on_the_guest": 0.39}, "lowest_empty_level": {"over_the_film's_valence_edge_eV": 0.56, "share_on_the_guest": 0.45}, "atoms_within_3.6_Å_of_the_guest_xyz": "O -1.40 -1.22 -0.83; O -0.04 -1.68 1.33; O 1.22 -1.57 -1.01; O -1.56 1.37 -1.10; O -1.33 1.29 1.77; O 2.47 1.48 0.64; Hf -0.26 -3.03 -0.20; O 1.87 -0.14 2.58; O 1.26 2.66 -1.22; Hf -2.90 -0.19 -1.64; Si 2.25 1.34 2.24; Si 1.22 -2.15 -2.53"}, "cell 3": {"charge_correction_in_that_eV": 1.64, "film's_bonds_changed": "none", "neighbours_Å": "O 2.08, O 2.12, O 2.14, O 2.28", "guest's_Bader_charge_e": 1.99, "cell's_moment_μB": 1.0, "guest's_Hirshfeld_moment_μB": 0.47, "highest_filled_level": {"over_the_film's_valence_edge_eV": -0.18, "share_on_the_guest": 0.4}, "lowest_empty_level": {"over_the_film's_valence_edge_eV": 0.94, "share_on_the_guest": 0.43}, "atoms_within_3.6_Å_of_the_guest_xyz": "O 0.77 -1.25 -1.47; O -0.36 1.26 -1.66; O -1.67 -1.23 -0.50; O 1.14 1.92 0.47; O 0.38 -1.91 1.80; O -2.84 0.77 0.70; Si -3.15 -0.62 -0.07; O 3.00 0.24 1.22; Hf 0.10 3.21 -0.79; Hf -0.78 -2.54 -1.99; Si 2.74 1.81 0.87; Hf 0.26 0.34 -3.37; O 2.19 0.60 -2.61; O 2.67 -2.28 0.59; O -1.00 0.45 3.42"}}}, "+4": {"mean_from_its_crystal_eV": {"r²SCAN": 3.37, "r²SCAN+rVV10": 3.14, "PBEsol": 3.43}, "mean_from_the_free_atom_eV": {"PBEsol": -0.14, "HSE06": -0.3, "DD-PBE0": -0.78}, "r²SCAN_lowest_sites": {"cell 1": {"charge_correction_in_that_eV": 2.21, "film's_bonds_changed": {"broken": {"Hf–O": 3, "Si–O": 1}, "made": {"Hf–O": 5, "Si–O": 1}}, "neighbours_Å": "O 1.93, O 1.98, O 1.99, O 2.02, O 2.27", "guest's_Bader_charge_e": 2.5, "cell's_moment_μB": 0, "lowest_empty_level": {"over_the_film's_valence_edge_eV": 2.19, "share_on_the_guest": 0.36}}, "cell 2": {"from_its_crystal_eV": 3.35, "charge_correction_in_that_eV": 2.16, "film's_bonds_changed": {"broken": {"Hf–O": 5}, "made": {"Hf–O": 3}}, "neighbours_Å": "O 1.99, O 1.99, O 2.17, O 2.18, O 2.19, O 2.20", "guest's_Bader_charge_e": 2.62, "cell's_moment_μB": 0, "lowest_empty_level": {"over_the_film's_valence_edge_eV": 2.37, "share_on_the_guest": 0.33}}}}}, "run_times": ["the guest's starting places, by geometry alone, 3 runs: 5 to 8 s each on 4 vCPUs (AMD EPYC 9755).", "relaxations with a learned potential, and not DFT, 30 runs (109 atoms): 7 to 23 s each on one shared H100.", "relaxations at each charge, in r²SCAN at the searches' cutoff, in our DFT code, 3 runs (109 atoms): 131 to 170 s each on one H100.", "relaxations at each charge, in r²SCAN at the searches' cutoff, in our DFT code, 15 runs (109 atoms): 229 to 1,658 s each on 4 vCPUs (AMD EPYC 9755).", "relaxations of the film with the guest taken out, in r²SCAN at the searches' cutoff, in our DFT code, 7 runs (108 atoms): 176 to 733 s each on 4 vCPUs (AMD EPYC 9755).", "single points in r²SCAN, with the search for lower states, in our DFT code, 6 runs (108 atoms): 109 to 323 s each on 8 vCPUs (AMD EPYC 9755).", "single points in r²SCAN, then r²SCAN+rVV10, then PBEsol, with the search for lower states, in our DFT code, 18 runs (108 to 109 atoms): 161 to 605 s each on 8 vCPUs (AMD EPYC, AMD EPYC 9755).", "single points in HSE06, then DD-PBE0, with the search for lower states, in our DFT code, 3 runs (108 atoms): 18 to 23 s each on one H200.", "single points in HSE06, then DD-PBE0, with the search for lower states, in our DFT code, 15 runs (109 atoms): 18 to 51 s each on one H100.", "the free atom in r²SCAN, in our DFT code (1 atoms): 185 s on 8 vCPUs (AMD EPYC).", "the free atom in r²SCAN+rVV10, in our DFT code (1 atoms): 380 s on 8 vCPUs (AMD EPYC).", "the free atom in PBEsol, in our DFT code (1 atoms): 100 s on 8 vCPUs (AMD EPYC).", "the free atom in HSE06, in our DFT code (1 atoms): 107 s on 8 vCPUs (AMD EPYC).", "the free atom in DD-PBE0, in our DFT code (1 atoms): 102 s on 8 vCPUs (AMD EPYC 9755).", "the guest's own crystal, relaxed in r²SCAN, in our DFT code (4 atoms): 27 s on 8 vCPUs (AMD EPYC).", "the guest's own crystal, relaxed in r²SCAN+rVV10, in our DFT code (4 atoms): 42 s on 8 vCPUs (AMD EPYC).", "the guest's own crystal, relaxed in PBEsol, in our DFT code (4 atoms): 17 s on 8 vCPUs (AMD EPYC)."]}